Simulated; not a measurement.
{"formula": "Ba2CaAl2As4", "space_group": "C2/m", "property": "point defect", "of": {"defect": "As vacancy", "site": ["As", "4i", 0.475, 0, 0.2502]}, "method": {"name": "DD-RSH-CAM supercell at one k-point, with the atoms held where r²SCAN+rVV10 left them after a search in PBEsol, and corrected for its size", "program": "VASP 6.6.1, with our DFT code for the band gap and the permittivities, and pydefect 0.10.1 for the correction", "known_error": "Seven anion vacancies' levels were 0.2 eV from measured ones on average."}, "notes": ["A shallow level's depth isn't the hybrid's own, since the model takes its mass and permittivity from the study in r²SCAN."], "caution": "Some of these results are doubtful; see the notes after them.", "values": {"host_band_gap_eV": 0.9, "stable_charges": [1, 0], "further_charges_may_be_stable": true, "transition_levels": [{"charges": "+1/0", "above_valence_band_eV": 0.89, "below_conduction_band_eV": 0.01, "kind": "shallow donor"}]}, "structure": {"cell": {"a": 15.914, "b": 4.129, "c": 7.767, "beta": 109.65}, "sites": [["Ba", "4i", 0.1235, 0, 0.5445], ["Ca", "2a", 0, 0, 0], ["Al", "4i", 0.3296, 0, 0.0231], ["As", "4i", 0.2106, 0, 0.181], ["As", "4i", 0.475, 0, 0.2502]], "relaxed_in": "r²SCAN+rVV10", "starting_structure": "a calculated one from the Alexandria database"}, "ground_state": {"method": "r²SCAN+rVV10", "program": "our DFT code", "energy_above_hull_meV_per_atom": 5, "magnetic_order": "none"}, "notes_on_the_results": {"notes": ["Charges from +3 to +1 were calculated, in a supercell of 54 atoms whose images lie 11.0 Å apart. There, at one mean-value k-point, away from Γ, VASP relaxed five defect structures with PBEsol, and then, with r²SCAN+rVV10, the best at each charge that the defect held. A relaxation stops, often at its first step in the second functional, once it is predicted to gain under 4 meV more in the first or 8 meV in the second, and that gain is counted. One that runs out of steps may have up to 50 meV left. The size correction (after Kumagai and Oba) uses a static permittivity of 15.1 to 17.9 by axis. Of two sites it is on the one that is lowest at a charge of +3, by 1.31 eV in PBEsol. Its other charges were started only there, and on another site its levels may differ.", "VASP then ran DD-RSH-CAM on one of the defect's structures and on the perfect cell, with the atoms held. Those are the states that were stable in r²SCAN or might become so, and the hybrid hasn't tested any other charge. The valence-band top is the perfect cell's highest level, moved by r²SCAN's step from its k-point to the true top, and the gap of 0.9 eV is DD-RSH-CAM's by our DFT code. DD-RSH-CAM's share of exact exchange falls from 100% at short range to 11% at long range, which is the inverse of the crystal's electronic permittivity, and is half way between at 0.4 Å.", "As the Fermi level rises through the gap, the defect's charge goes from +1 to 0. (+1/0) is shallow: no supercell had that charge, and a hydrogen-like model with a calculated band mass of 0.31 free-electron masses binds it by roughly 0.015 eV. No negative state was found to be stable in the gap.", "Counting from the valence-band top, the study from r²SCAN+rVV10's energies, in HSE06's gap of 0.8 eV, has (+1/0) shallow, about 0.015 eV from the conduction-band bottom by a hydrogen-like model.", "At a charge of +1, its nearest Al (at first 2.39 Å away) moves about 0.25 Å inwards.", "No run was made at a charge of 0, so a deeper state there isn't ruled out. No run was made at a negative charge, since the search stops where PBEsol shows no level of the defect's own for more electrons, so such a state isn't ruled out.", "The remaining notes are on the crystal's structure and ground state.", "At its size, the gap in r²SCAN+rVV10 is typically 20 to 40% too narrow, by our tests, and can be under half the real one."]}, "run_times": {"this_property": ["Our DFT code, r²SCAN DFPT permittivity and Born charges with their ground state (9 atoms, 160 k-points, further k-points of its own for the field's response): 68 s on 16 vCPUs (AMD EPYC).", "Our DFT code, RPA@r²SCAN dielectric matrix at one q-point with its ground state (9 atoms, 3 k-points, 1,002 empty bands, 150 eV screening cutoff): 9 s on 16 vCPUs (AMD EPYC).", "Our DFT code, DD-RSH-CAM single point (9 atoms, 80 k-points): 4.1 min on 16 vCPUs (Intel Xeon).", "Our DFT code, DD-RSH-CAM's screened stand-in single point with band energies (9 atoms, 80 k-points, bands at 2 k-points): 88 s on 16 vCPUs (AMD EPYC).", "Our DFT code, r²SCAN single point, 2 runs (9 atoms): 9 s (48 k-points) and 16 s (160 k-points) on 4 vCPUs (AMD EPYC).", "Our DFT code, r²SCAN single point with band energies (9 atoms, 96 k-points, bands at 178 k-points): 15 s on 16 vCPUs (AMD EPYC).", "Our DFT code, r²SCAN single point with band energies, 2 runs (9 atoms, 96 k-points): 19 s (bands at 32 k-points) and 19 s (bands at 26 k-points) on 4 vCPUs (AMD EPYC).", "Our DFT code, HSE06 single point with band energies (9 atoms, 80 k-points, bands at 2 k-points): 2.4 min on 16 vCPUs (AMD EPYC).", "Our DFT code, r²SCAN single point with band energies (9 atoms, 80 k-points, bands at 4 k-points): 10 s on 4 vCPUs (AMD EPYC).", "Our DFT code, r²SCAN DFPT Γ-point phonons, permittivity and Born charges with their ground state (9 atoms, 160 k-points, further k-points of its own for the field's response): 95 s on 16 vCPUs (AMD EPYC).", "pydefect, finite-size charge corrections, 7 runs: 2 s each on 4 vCPUs, summing to 14 s.", "Its runs, timed or not, include those on the perfect crystal, and the semilocal search for the defect's structures."]}}